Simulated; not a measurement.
{"formula": "Ni2RuSe4", "space_group": "P-1", "property": "band gap", "method": {"name": "HSE06, without phonons or spin–orbit coupling", "program": "dft", "known_error": "In our tests HSE06 closed several narrow gaps, of up to 0.3 eV, and an optical one of 0.75 eV. A zero can also be false where the real crystal has a lower symmetry."}, "notes": ["The calculation keeps the crystal's symmetry, so it could miss a gap that needs orbitals or charges to order, or atoms to pair."], "values": {"band_gap_eV": 0.0}, "structure": {"cell": {"a": 3.865, "b": 5.971, "c": 6.055, "alpha": 63.09, "beta": 86.67, "gamma": 76.46}, "sites": [["Ni", "2i", 0.3499, 0.4606, 0.305], ["Ru", "1a", 0, 0, 0], ["Se", "2i", 0.0922, 0.7516, 0.4621], ["Se", "2i", 0.4101, 0.249, 0.0426]], "relaxed_in": "r²SCAN", "starting_structure": "a calculated one from the Alexandria database"}, "ground_state": {"method": "r²SCAN", "program": "dft", "energy_above_hull_meV_per_atom": 74, "band_gap_eV": 0.0, "magnetic_order": "none"}, "run_times": {"this_property": ["HSE06 single point with band energies (7 atoms, 140 k-points, bands at 11 k-points): 29 s on 16 vCPUs (AMD EPYC).", "HSE06 single point (7 atoms, 140 k-points): 21 s on 16 vCPUs (AMD EPYC).", "Together these used 13 vCPU-minutes."]}}